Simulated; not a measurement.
{"formula": "TiSnO4", "space_group": "Cmmm", "property": "vacancy", "of": {"defect": "Ti vacancy", "charge": 0}, "method": {"name": "r²SCAN supercell, relaxed in a fixed cell", "program": "dft", "known_error": "In 25 pure metals the vacancy's energy was 0.3 eV from the measured one on average and up to 1.1 eV off, and five vacancies other than O's in compounds with a gap were 0.2 to 1.1 eV too low; no alloy or metallic compound was checked, and of magnetic compounds only two oxides, whose O vacancies were 0.3 and 0.9 eV too high."}, "notes": ["Those differ slightly, which adds to the error of any difference between the runs, and can by itself fail a check.", "It is in a supercell of 96 atoms that repeats every 11.2 Å.", "In the compound the chemical potential of Ti is at most its element's, and wherever it is lower, the vacancy costs less by as much.", "Only the neutral defect was calculated, though in a crystal with a gap a charged one may cost less.", "The values leave out spin–orbit coupling.", "The remaining notes are on the crystal's structure and ground state.", "The gap in r²SCAN is typically 20 to 30% too narrow, by our tests."], "caution": "Some of these results are doubtful; see the notes after them.", "structure": {"cell": {"a": 6.619, "b": 6.643, "c": 3.071}, "sites": [["Ti", "2a", 0, 0, 0], ["Sn", "2c", 0.5, 0, 0.5], ["O", "4g", 0.2969, 0, 0], ["O", "4j", 0, 0.1871, 0.5]], "relaxed_in": "r²SCAN", "starting_structure": "a calculated one from the Materials Project"}, "values": {"formation_energy_with_its_atom_put_in_its_element_eV": 15.14, "the_same_with_no_atom_moved_eV": 17.92, "element_as": "ω-Ti (space group P6/mmm, lower in r²SCAN than its usual form)", "change_of_net_moment_muB": 2.0}, "ground_state": {"method": "r²SCAN", "program": "dft", "energy_above_hull_meV_per_atom": 25, "magnetic_order": "none"}, "notes_on_the_results": {"notes": ["Relaxing moves the nearest atoms: 6 O by between 1.04 Å inwards and 0.27 Å outwards. That counts only the distance from the site, and the whole move is up to 1.75 Å. The distances that shorten by 0.4 Å or more, to under 3.6 Å, are 1 O–O from 3.07 to 1.24 Å, 1 O–Ti from 4.77 to 3.16 Å, 1 O–Sn from 3.71 to 2.96 Å, 2 O–O from 2.79 to 2.29 Å, 1 O–O from 3.95 to 2.78 Å and 2 O–O from 5.16 to 3.59 Å.", "The crystal's gap in r²SCAN is 2.21 eV, and the vacancy leaves 1.0 empty states in it, about 1.0 eV above the valence band. Further empty levels lie down to about 0.2 eV under the conduction band.", "Many real oxides, nitrides and halides trap a hole on one or two anions beside a cation's vacancy, and a functional without exact exchange tends to spread it. So such a vacancy's empty levels may lie much deeper in the gap, and nothing here shows that it is a shallow acceptor.", "The vacancy is set against the supercell relaxed without it, which lies 0.03 eV under the undistorted crystal. A learned potential (PET-OMat) gave DFT its first guess. It also pushed the atoms around this vacancy to look for other minima, and the lowest that it reached in that way led DFT to a higher form. Six further starting structures for DFT had a new bond or two between the vacancy's anions. Those gave no clearly lower form. The lowest form with a new pair of O that had no moment was also relaxed with spin started on those atoms. That gave the lowest form. Such a search can miss a still lower form. Also relaxed: the same site from a pushed guess, 0.07 eV higher (its largest move is O's 1.91 Å and its shortest new contact is O–O at 1.28 Å); the same site from a starting structure with bonded anions, 0.30 eV higher (its largest move is O's 1.34 Å and its shortest new contact is O–O at 1.22 Å); the same site from a starting structure with bonded anions, 0.32 eV higher (its largest move is O's 0.95 Å and its shortest new contact is O–O at 1.20 Å); the same site from a starting structure with bonded anions, 0.48 eV higher; the same site from the undistorted crystal, 1.67 eV higher; the same site from a starting structure with bonded anions, 1.84 eV higher; the same site from a starting structure with bonded anions, 3.37 eV higher. Part of that comparison is only on the relaxation's coarser k-points."]}, "run_times": {"this_property": ["The learned potential PET-OMat, relaxations of a supercell with a vacancy (95 atoms, 1 defect position): 55 s on 16 vCPUs (Intel Xeon).", "r²SCAN relaxation in a fixed cell, 13 runs (95 atoms, 4 k-points): from 37 s (7 steps) to 2.2 min (spin-polarised, 11 steps) on 16 vCPUs (AMD EPYC), summing to 16 min.", "r²SCAN relaxation in a fixed cell, 3 runs (4 k-points): from 3.4 min to 4.6 min (both of those: 95 atoms, spin-polarised, 9 steps) on 4 vCPUs (Intel Xeon), summing to 12 min.", "r²SCAN single point, 16 runs (95 atoms): from 28 s to 61 s (both of those: 4 k-points, spin-polarised) on 16 vCPUs (AMD EPYC), summing to 11 min.", "r²SCAN single point, 9 runs: from 5 s (6 atoms, 64 k-points) to 8.1 min (95 atoms, 16 k-points, spin-polarised) on 4 vCPUs, summing to 21 min.", "r²SCAN single point, 5 runs (95 atoms, 4 k-points, spin-polarised): 1.8 to 6.2 min each on 16 vCPUs (AMD EPYC), summing to 16 min.", "r²SCAN single point (95 atoms, 4 k-points, spin-polarised): 11 min on 4 vCPUs (Intel Xeon).", "Together these used 15 vCPU-hours.", "Its runs, timed or not, include those on the perfect crystal, but not any shared ones behind its element's energy."]}}